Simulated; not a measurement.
{"reaction": "[Sn(C₃H₃O₄)(H₂O)₃]⁺ ⇌ [Sn(C₃H₂O₄)(H₂O)₂] + H₂O + H⁺", "what": "Loss of a proton from Sn(II) with 1 × malonate, at a net charge of +1", "ligand": {"name": "malonate", "as_a_neutral_molecule": "C₃H₄O₄", "SMILES_without_its_movable_protons,_and_with_its_donors_numbered": "[O-:1]C(=[O:2])CC([O-:3])=[O:4]"}, "about": "An equilibrium in water at 25 °C and infinite dilution, of the sort that decides what wet etches, cleans and polishes dissolve and keep in solution. A complex here has one central atom, and is given in its lowest form found, with whatever number of bound waters that has. Ions and ligands are crossed to fill series, so many of these species would really precipitate, polymerise or react further, or form too slowly to be seen, and none of that is considered.", "series": ["Loss of a proton from M(II) with 1 × malonate, at a net charge of +1", "Loss of a proton from Sn(II) with 1 × L, at a net charge of +1", "Loss of a proton from Sn(II) with n × malonate, at a net charge of +3 − 2n", "Loss of a proton from Sn(II) with 1 × malonate, at a net charge of q"], "method": {"solvent": "There are two models of the water, both inside a continuum. The fuller one gives each solute 12 explicit outer waters, beyond any that are bound to its centre. The other has no outer waters. The continuum has no hydrogen bonds, and hydrates small or highly charged ions too weakly, so without outer waters a reaction that neutralises charge is often too favourable by many powers of ten.", "structures": "The learned potential OrbMol-v2, with a cheap continuum and corrections from DFT, searched the number of bound waters, the donors, the protons' places, the shape and the conformation. The lowest forms were then relaxed in B3LYP-D4 by PySCF, in C-PCM water with SMD's radii, with def2-SVP on H to F, def2-TZVP on heavier atoms (less the main groups' f functions), and diffuse functions on N, chalcogens and halogens. They were ranked by their free energy in ωB97M-V, the main method, less 8 kJ/mol for each bound water, which is our estimate of its gain from outer waters. The lowest was given outer waters, as were any close second and any likely form with one or two more bound waters, which may last only among outer ones. The lowest of those was then taken, by that method and the potential's vibrations, or by DFT's own where those were in doubt. It's used in every method. The model with no outer waters uses the form from which that cluster was begun, which needn't be its own lowest. Except under its clusters, a species is described below as it is with no outer waters.", "outer_waters": "The learned potential searched about 250 arrangements of the outer waters on that form, and B3LYP-D4 relaxed the whole of the likeliest cluster in which the solute keeps its protons and ligands. Its vibrations are from one-sided differences of DFT's forces, less the potential's estimate of their anharmonic error. A solute X has the chemical potential of X(H₂O)₁₂, less that of (H₂O)₁₂ at a twelfth of the liquid's concentration. One minimum so stands for the liquid's many arrangements. Bound waters may come off as it relaxes, which leaves more than 12 outer ones, and those further ones are subtracted at water's own chemical potential. The solute's conformation isn't searched again among the waters, so it may keep an inner hydrogen bond that they would really open. A free ligand, or an ion with only water's ligands, usually has the mean of two or three independent searches. Any CCSD(T) value with outer waters is ωB97M-V's, plus what CCSD(T) changes in the reaction without them, in which each proton is for this counted as H₃O⁺ less H₂O. There is none if a species has another form among the waters.", "free_energies": "All methods share the terms for nuclear motion: a rigid rotor with B3LYP-D4's unscaled harmonic vibrations, from differences of its forces, with Grimme's free-rotor entropy for modes under about 100 cm⁻¹. Small imaginary wavenumbers, which waters' nearly free turns often give, count as real. The terms include the spin's multiplicity and the symmetry number, which for a complex and its clusters is that of its donors on the nearest ideal polyhedron, halved if it's chiral and its ligand isn't. A linear complex has the whole molecule's, if that is larger. Other forms, conformers and orbital degeneracy aren't counted. Solutes are at 1 mol/L, and water is the pure liquid.", "energies": "Final energies are single points by PySCF, in the def2-TZVPD basis with density fitting, in SMD's continuum of water at 25 °C, with SMD18's radii for Br and I and at least 2 Å for each metal. Elements past Kr have def2's scalar-relativistic core potentials, and there is no other relativity, no spin–orbit coupling and no counterpoise correction. The second continuum is C-PCM, with 1.2 times the van der Waals radii (1.32 Å for H, and at least 2.4 Å for metals) and no surface tensions. The values in a vacuum are on the same structures. There most ions with two or more negative charges don't bind their last electrons, which only the basis holds in. CCSD(T) is a composite estimate of its basis limit in a vacuum, with ωB97M-V's solvation energy added: Hartree–Fock in quadruple zeta, MP2's correlation extrapolated from triple and quadruple zeta (both by PySCF), and Psi4's DLPNO-CCSD(T) less its local MP2 in triple zeta, with its normal cut-offs, but for a tight one on pairs and looser ones on triples. The bases are jun-cc-pV(n+d)Z for H, B to F and Al to Cl, cc-pwCVnZ for the d block, and aug-cc-pwCVnZ less its highest diffuse shell for the heavier p block, with core potentials from Cu on. The d block's outer cores and the heavier p block's d shells are correlated, and other cores are frozen. On 14 small reactions of ours, the local approximation was 0.014 eV (0.6% of their mean size) from canonical CCSD(T) on average, and at most 0.04 eV (3%), and bound every complex a little too weakly.", "water": "With outer waters, a water molecule's chemical potential is the step from (H₂O)₁₂ to (H₂O)₁₃, by the means of about 16 searches of each. Without them, it's that of one molecule in the continuum, at 55.34 mol/L.", "protons": "With outer waters, the proton's chemical potential is calculated, as the step from (H₂O)₁₂ to H⁺(H₂O)₁₂. Without them it isn't calculated: its hydration free energy is −1112.5 kJ/mol, which Tissandier and colleagues derived from measurements (as given by Kelly, Cramer and Truhlar, J. Phys. Chem. B 111, 408).", "properties": "Charges, spins and Wiberg's bond orders are of ωB97M-V's orbitals in SMD, in intrinsic atomic orbitals that are built on the free atoms' Hartree–Fock orbitals. The frontier levels are that calculation's too, where the lowest empty one is often a diffuse state, and the dipole is about the centre of mass.", "tests": "Of 464 species that were searched again with twice the starts, 13 came out over 14 kJ/mol lower with outer waters, which is 2.5 powers of ten in a constant, and 13 as much higher. The largest fall was 25 kJ/mol. Of 925 searches of outer waters on ions that had several, 1 ended over 25 kJ/mol above their middle one, or the lower of two. Such a stray is left out, but wouldn't be noticed in a complex with a ligand, which nearly always has only one. In 189 reactions with no outer waters, ωB97M-V/def2-QZVPPD was 2.9 kJ/mol from the main method on average (4.2% of their free energies' mean size). In 189 reactions with no outer waters, ωB97M-V by Psi4 was 0.9 kJ/mol from the main method on average (1.3% of their free energies' mean size).", "runs": "The runs below include those on rival forms, whose warnings needn't apply to the forms that are used."}, "results": [{"model": "with 12 outer waters", "equation": "[Sn(C₃H₃O₄)(H₂O)₃]⁺ ⇌ [Sn(C₃H₂O₄)(H₂O)₂] + H₂O + H⁺", "known_error": "Against 183 pKa values of complexes and oxoacids that were measured, or follow from measured constants, ωB97M-V's values with 12 outer waters were 1.6 powers of ten off on average (26% of their mean size), with a mean error of −0.3. The other methods' average misses were: PBE0-D3(BJ) 2.2, r²SCAN-D4 2.6, CCSD(T) 2.1 (on 81). Between like-charged cases that differ only in the ion or the ligand, the 1548 changes were off by 55% of their measured mean size, and 90% of the 1221 of a power of ten or more had the right sign. Within one oxidation state, the 563 changes were off by 80% of their measured mean size, and 85% of the 362 of a power of ten or more had the right sign. The check of ωB97M-V, whose marks were 2 powers of ten, 50% and 85%, was missed. For the 50 with this case's charges, the mean error was −0.1, with a standard deviation of 2.5. For the 5 with this ion, the mean error was −0.6, with a standard deviation of 1.8. Too few have this ligand to give an error for those.", "scatter": "Independent searches of one solute's outer waters scatter by about 6 kJ/mol, which here is a standard deviation of about 1.4 in the value.", "pKa": {"ωB97M-V": 2.3, "PBE0-D3(BJ)": 1.9, "r²SCAN-D4": 1.8, "CCSD(T)": 0.9}, "agreement": "The 4 methods agree in sign, and span 1.4, or 61% of ωB97M-V's value. They share the structures and the model of the water, whose errors aren't in that spread."}, {"model": "with no outer waters", "equation": "[Sn(C₃H₃O₄)(H₂O)₃]⁺ ⇌ [Sn(C₃H₂O₄)(H₂O)₂] + H₂O + H⁺", "known_error": "Against 184 pKa values of complexes and oxoacids that were measured, or follow from measured constants, ωB97M-V's values with no outer waters were 3.7 powers of ten off on average (61% of their mean size), with a mean error of −1.6. The other methods' average misses were: PBE0-D3(BJ) 3.7, r²SCAN-D4 3.6, LC-ωPBE-D3(BJ) 3.8, CCSD(T) 4.3 (on 98). Between like-charged cases that differ only in the ion or the ligand, the 1583 changes were off by 91% of their measured mean size, and 87% of the 1256 of a power of ten or more had the right sign. Within one oxidation state, the 564 changes were off by 118% of their measured mean size, and 85% of the 363 of a power of ten or more had the right sign. The check of ωB97M-V, whose marks were 2 powers of ten, 50% and 85%, was missed. For the 50 with this case's charges, the mean error was −2.6, with a standard deviation of 3.1. For the 5 with this ion, the mean error was −3.4, with a standard deviation of 1.6. Too few have this ligand to give an error for those.", "pKa": {"ωB97M-V": -3.6, "PBE0-D3(BJ)": -0.8, "r²SCAN-D4": -1.4, "LC-ωPBE-D3(BJ)": -1.7, "CCSD(T)": -3.3}, "agreement": "The 5 methods agree in sign, and span 2.8, or 78% of ωB97M-V's value. They share the structures and the model of the water, whose errors aren't in that spread.", "in_another_continuum": {"ωB97M-V in C-PCM": -4.8}}], "free_energy's_parts_kJ_per_mol": {"ωB97M-V energy in a vacuum": 1082.1, "ωB97M-V SMD solvation": 98.8, "the protons' cited hydration": -1112.5, "B3LYP-D4 nuclear motion, with spin and symmetry": -88.8, "total with no outer waters": -20.4, "ωB97M-V change to the model with outer waters": 33.3, "total with 12 outer waters": 12.9}, "species": [{"species": "[Sn(C₃H₃O₄)(H₂O)₃]⁺", "spin": "singlet", "coordination_number": 4, "shape": "distorted seesaw", "bonds_to_the_centre": [{"donor": "carboxyl O of C₃H₃O₄", "B3LYP-D4_lengths_Å": [2.276], "ωB97M-V_bond_orders": [0.39]}, {"donor": "H₂O", "B3LYP-D4_lengths_Å": [2.28, 2.309, 2.572], "ωB97M-V_bond_orders": [0.38, 0.36, 0.21]}], "ωB97M-V_charges_e": {"Sn": 1.23, "C₃H₃O₄": -0.57, "H₂O, on average": 0.11}, "the_ligands'_movable_protons_are_on": {"carboxyl O": 1}, "most_positive_proton": {"on": "O", "ωB97M-V_charge_e": 0.436, "B3LYP-D4_bond_length_Å": 0.977}, "ωB97M-V_levels_eV": {"highest filled": -10.08, "lowest empty": 0.491}, "ωB97M-V_dipole_D": 10.04, "ωB97M-V_SMD_solvation_energy_kJ_per_mol": -313.7, "CCSD_T1_diagnostic": 0.0153, "B3LYP-D4_zero_point_energy_kJ_per_mol": 366.0, "symmetry_number": 1, "searched": {"relaxations by the learned potential": 220, "constitutions ranked by DFT": 32, "forms that DFT began to relax": 9}, "other_forms": [{"form": "[Sn(C₃H₃O₄)(H₂O)₄]⁺", "spin": "singlet", "shape": "square pyramidal", "donors": {"carboxyl O of C₃H₃O₄": 1, "H₂O": 4}, "the_ligands'_movable_protons_are_on": {"carboxyl O": 1}, "free_energy_above_it_with_no_outer_waters_kJ_per_mol": {"ωB97M-V": 4.2, "PBE0-D3(BJ)": 5.1, "r²SCAN-D4": 3.7, "LC-ωPBE-D3(BJ)": 7.1}}, {"form": "[Sn(C₃H₃O₄)(H₂O)₂]⁺", "spin": "singlet", "shape": "seesaw", "donors": {"carboxyl O of C₃H₃O₄": 2, "H₂O": 2}, "the_ligands'_movable_protons_are_on": {"carboxyl O": 1}, "free_energy_above_it_with_no_outer_waters_kJ_per_mol": {"ωB97M-V": 5.5, "PBE0-D3(BJ)": 8.2, "r²SCAN-D4": 10.0, "LC-ωPBE-D3(BJ)": 3.4}}], "B3LYP-D4_harmonic_wavenumbers_cm⁻¹": "18i 43 54 72 79 81 103 139 143 170 181 190 210 247 270 306 356 380 409 434 460 474 507 594 621 624 675 704 787 819 916 960 963 1030 1174 1183 1276 1373 1400 1428 1561 1575 1601 1613 1723 2928 3074 3135 3322 3685 3744 3768 3778 3823", "B3LYP-D4_atoms_Å": "Sn 0.000 0.000 0.000; O -3.745 -0.049 1.983; C -4.625 -0.047 1.135; O -5.853 -0.480 1.389; C -4.482 0.447 -0.286; C -3.069 0.911 -0.589; O -2.181 -0.011 -0.652; O -2.833 2.129 -0.731; H -5.207 1.259 -0.438; H -4.759 -0.381 -0.957; O -1.084 0.534 1.967; O -0.245 2.189 -0.591; O 1.751 1.255 1.405; H -5.920 -0.775 2.319; H -2.050 0.304 1.997; H -0.678 0.192 2.781; H -1.240 2.353 -0.681; H 0.113 2.842 0.035; H 1.382 1.657 2.210; H 2.449 0.658 1.720", "forms_compared_with_outer_waters": {"about": "Each is from its own search, and as DFT left it. Their free energies are by ωB97M-V and the learned potential's vibrations, and are unsure by about 10 kJ/mol. ", "forms": [{"form": "[Sn(C₃H₃O₄)(H₂O)₃]⁺", "spin": "singlet", "shape": "seesaw", "donors": {"carboxyl O of C₃H₃O₄": 1, "H₂O": 3}, "the_ligands'_movable_protons_are_on": {"carboxyl O": 1}, "free_energy_kJ_per_mol": 0}, {"form": "[Sn(C₃H₃O₄)(H₂O)₄]⁺", "spin": "singlet", "shape": "square pyramidal", "donors": {"carboxyl O of C₃H₃O₄": 1, "H₂O": 4}, "the_ligands'_movable_protons_are_on": {"carboxyl O": 1}, "free_energy_kJ_per_mol": 19}]}, "its_clusters_with_outer_waters": [{"hydrogen_bonds_given_to_the_outer_waters": 5, "hydrogen_bonds_taken_from_them": 4, "ωB97M-V_charge_on_them_e": 0.26, "B3LYP-D4_bonds_to_the_centre_Å": {"carboxyl O of C₃H₃O₄": [2.516], "H₂O": [2.251, 2.278, 2.376]}, "ωB97M-V_chemical_potential_less_that_with_no_outer_waters_kJ_per_mol": -21.1}], "the_first_cluster's_B3LYP-D4_atoms_Å": "Sn 0.000 0.000 0.000; O -3.873 0.709 1.749; C -4.785 0.842 0.930; O -6.050 0.832 1.256; C -4.551 1.027 -0.553; C -3.078 1.194 -0.889; O -2.353 0.151 -0.876; O -2.639 2.349 -1.130; H -5.135 1.895 -0.889; H -4.953 0.134 -1.058; O -1.174 0.774 1.793; O -0.048 2.096 -0.818; O 1.797 1.007 1.184; H -6.217 0.685 2.259; H -2.155 0.653 1.732; H -0.879 0.467 2.712; H -1.007 2.332 -1.007; H 0.317 2.777 -0.179; H 1.634 1.961 1.378; H 1.993 0.534 2.042; O 2.166 -0.459 3.387; H 1.262 -0.369 3.778; H 2.774 -0.120 4.061; O 2.352 5.935 0.704; H 1.777 6.704 0.560; H 2.907 6.186 1.459; O -1.484 3.543 2.382; H -2.164 3.882 1.749; H -1.394 2.592 2.162; O -0.383 0.041 4.172; H -0.316 0.834 4.769; H -1.046 -0.549 4.599; O -6.596 0.511 3.761; H -6.952 -0.375 3.935; H -5.721 0.542 4.224; O -2.614 3.194 4.895; H -3.131 2.360 4.798; H -2.277 3.381 3.986; O -3.135 -2.183 0.422; H -3.418 -1.860 1.290; H -2.914 -1.362 -0.072; O -2.440 -1.378 5.379; H -2.690 -2.246 5.024; H -2.346 -1.514 6.335; O -0.279 2.178 5.830; H -1.124 2.623 5.551; H 0.424 2.807 5.610; O 0.961 3.604 1.123; H 0.145 3.787 1.646; H 1.436 4.459 0.999; O -3.996 0.791 4.505; H -3.894 0.734 3.528; H -3.498 0.021 4.858; O -3.341 4.402 0.548; H -4.249 4.280 0.864; H -3.205 3.689 -0.119"}, {"species": "[Sn(C₃H₂O₄)(H₂O)₂]", "spin": "singlet", "coordination_number": 4, "shape": "distorted seesaw", "bonds_to_the_centre": [{"donor": "carboxyl O of C₃H₂O₄", "B3LYP-D4_lengths_Å": [2.159, 2.201], "ωB97M-V_bond_orders": [0.47, 0.43]}, {"donor": "H₂O", "B3LYP-D4_lengths_Å": [2.359, 2.719], "ωB97M-V_bond_orders": [0.31, 0.15]}], "ωB97M-V_charges_e": {"Sn": 1.18, "C₃H₂O₄": -1.44, "H₂O, on average": 0.13}, "most_positive_proton": {"on": "O", "ωB97M-V_charge_e": 0.438, "B3LYP-D4_bond_length_Å": 0.973}, "ωB97M-V_levels_eV": {"highest filled": -9.765, "lowest empty": 0.497}, "ωB97M-V_dipole_D": 18.96, "ωB97M-V_SMD_solvation_energy_kJ_per_mol": -184.1, "CCSD_T1_diagnostic": 0.0165, "B3LYP-D4_zero_point_energy_kJ_per_mol": 266.0, "symmetry_number": 0.5, "searched": {"relaxations by the learned potential": 220, "constitutions ranked by DFT": 31, "forms that DFT began to relax": 9}, "B3LYP-D4_harmonic_wavenumbers_cm⁻¹": "19i 39 60 69 88 92 106 144 152 188 208 234 260 296 312 358 405 445 509 553 625 651 713 812 941 970 972 1164 1298 1304 1385 1395 1546 1570 1624 1651 3058 3167 3702 3754 3795 3836", "B3LYP-D4_atoms_Å": "Sn 0.000 0.000 0.000; O 1.116 -2.807 3.054; C 0.942 -2.329 1.929; O 0.245 -1.246 1.746; C 1.509 -3.046 0.709; C 2.300 -2.200 -0.286; O 1.774 -1.095 -0.708; O 3.396 -2.607 -0.689; H 2.127 -3.885 1.042; H 0.644 -3.452 0.155; O -1.139 -1.803 -1.008; O -2.508 -0.394 0.974; H -2.080 -1.718 -0.769; H -1.102 -1.841 -1.980; H -2.447 -0.671 1.903; H -3.047 0.414 0.988", "forms_compared_with_outer_waters": {"about": "Each is from its own search, and as DFT left it. Their free energies are by ωB97M-V and the learned potential's vibrations, and are unsure by about 10 kJ/mol. ", "forms": [{"form": "[Sn(C₃H₂O₄)(H₂O)₂]", "spin": "singlet", "shape": "seesaw", "donors": {"carboxyl O of C₃H₂O₄": 2, "H₂O": 2}, "free_energy_kJ_per_mol": 0}, {"form": "[Sn(C₃H₂O₄)(H₂O)₃]", "spin": "singlet", "shape": "square pyramidal", "donors": {"carboxyl O of C₃H₂O₄": 2, "H₂O": 3}, "free_energy_kJ_per_mol": 5}]}, "its_clusters_with_outer_waters": [{"hydrogen_bonds_given_to_the_outer_waters": 4, "hydrogen_bonds_taken_from_them": 5, "ωB97M-V_charge_on_them_e": 0.02, "B3LYP-D4_bonds_to_the_centre_Å": {"carboxyl O of C₃H₂O₄": [2.179, 2.282], "H₂O": [2.257, 2.636]}, "ωB97M-V_chemical_potential_less_that_with_no_outer_waters_kJ_per_mol": -3.9}], "the_first_cluster's_B3LYP-D4_atoms_Å": "Sn 0.000 0.000 0.000; O 1.429 -2.742 3.026; C 1.270 -2.214 1.912; O 0.466 -1.220 1.744; C 2.007 -2.798 0.716; C 2.697 -1.829 -0.237; O 2.045 -0.790 -0.634; O 3.845 -2.096 -0.626; H 2.733 -3.537 1.068; H 1.248 -3.329 0.116; O -0.688 -1.868 -1.065; O -2.409 -0.501 0.945; H -1.588 -1.747 -1.456; H -0.086 -2.317 -1.762; H -2.491 -1.108 1.722; H -2.812 0.372 1.172; O -3.006 -4.767 -1.344; H -2.527 -4.457 -0.533; H -3.609 -4.041 -1.567; O -1.124 -5.040 -3.340; H -1.594 -4.950 -4.183; H -1.822 -4.932 -2.644; O 5.118 -0.666 -2.648; H 4.704 -1.175 -1.913; H 4.370 -0.126 -2.969; O -3.375 2.047 0.972; H -4.284 2.217 1.260; H -3.421 1.995 -0.015; O 1.145 -1.170 -4.741; H 1.605 -0.507 -4.169; H 0.313 -0.745 -4.999; O 2.525 0.461 -3.026; H 2.290 1.396 -2.928; H 2.381 0.054 -2.136; O -3.387 1.666 -1.768; H -3.355 0.683 -1.812; H -2.548 1.960 -2.156; O -0.610 -2.284 4.771; H -0.529 -1.398 5.154; H 0.182 -2.385 4.181; O -2.535 -2.409 2.871; H -1.878 -2.346 3.616; H -3.385 -2.634 3.279; O -1.487 -3.889 0.744; H -1.095 -3.166 0.210; H -1.902 -3.431 1.509; O 0.736 -3.087 -2.815; H 0.847 -2.464 -3.574; H 0.102 -3.787 -3.108; O -3.247 -1.117 -1.532; H -4.023 -1.681 -1.667; H -3.153 -0.996 -0.552"}], "run_times": ["a search by a learned potential (OrbMol-v2, with a cheap continuum), with single points and forces by B3LYP-D4 in C-PCM water in PySCF, 2 runs (22 to 23 atoms): 464 to 466 s each on 16 vCPUs (AMD EPYC).", "relaxation of the likeliest forms by B3LYP-D4 in C-PCM water, in PySCF, 2 runs (22 to 23 atoms): 693 to 1,083 s each on 8 vCPUs (AMD EPYC, Intel Xeon).", "a search by a learned potential (OrbMol-v2, with a cheap continuum), with single points by B3LYP-D4 in C-PCM water in PySCF (3 atoms): 18 s on 8 vCPUs (AMD EPYC).", "relaxation of the likeliest forms by B3LYP-D4 in C-PCM water, in PySCF (3 atoms): 17 s on 4 vCPUs (AMD EPYC).", "vibrations by B3LYP-D4 in C-PCM water, in PySCF (3 atoms): 5 s on 4 vCPUs (AMD EPYC).", "def2-TZVPD single points in PySCF, in four functionals in SMD water, and in ωB97M-V also in C-PCM and a vacuum, 9 runs (3 to 23 atoms): 11 to 1,143 s each on 4 vCPUs (AMD EPYC).", "vibrations by B3LYP-D4 in C-PCM water, in PySCF, 4 runs (16 to 23 atoms): 197 to 547 s each on 16 vCPUs (AMD EPYC, Intel Xeon).", "a search of outer waters by a learned potential (OrbMol-v2, with a cheap continuum), 4 runs (52 to 59 atoms): 715 to 1,301 s each on 32 vCPUs (AMD EPYC, Intel Xeon).", "relaxation with outer waters by B3LYP-D4 in C-PCM water, in PySCF, 4 runs (52 to 59 atoms): 939 to 1,369 s each on 16 vCPUs (AMD EPYC, Intel Xeon).", "def2-TZVPD single points in PySCF, in three functionals in SMD water, 4 runs (52 to 59 atoms): 572 to 1,605 s each on 32 vCPUs (AMD EPYC, Intel Xeon).", "vibrations with outer waters by B3LYP-D4 in C-PCM water, in PySCF, 5 runs (52 to 56 atoms): 1,818 to 2,178 s each on 32 vCPUs (AMD EPYC, Intel Xeon).", "a search for forms with more bound waters by a learned potential (OrbMol-v2, with a cheap continuum), with single points by B3LYP-D4 in C-PCM water in PySCF (19 atoms): 43 s on 8 vCPUs (Intel Xeon)."]}